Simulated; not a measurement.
{"material": "amorphous Al₀.₆Si₀.₄N₁.₁₃ on Si", "family": "amorphous insulators on silicon, germanium and other cubic channels", "design": {"channel": "Si", "host": "Al", "guest": "Si", "share": 0.4, "nitrogen": 1}, "what": "one cell of amorphous Al₀.₆Si₀.₄N₁.₁₃", "formula": "Al40N76Si27", "method": "Quenched from the melt with the learned potential PET-MAD, which also gave the vibrations, and relaxed with its cell in r²SCAN (our DFT code). The gap with vibrations is from one snapshot, so its difference from the gap at rest is noisy. A gap is at Γ. It passes over one filled level for every 20 anions, and up to as many empty ones that are spread over fewer than ten atoms. The optical permittivity is from r²SCAN in VASP.", "check_against_measurements": {"summary": "This method failed its check, against internal photoemission from one group on 12 channels and photoemission from seven groups on silicon. Between channels, a change in the insulator's conduction edge over the channel's valence edge was 0.68 eV off (root mean square), where 0.5 was allowed and predicting no change gives 0.70. A change of insulator was 0.69 eV off for electrons, against 0.64, and 0.87 for holes, against 0.92. Without silica, both were about twice as far off as predicting no change. Against internal photoemission, the conduction edges of insulators other than silica lay 0.5 eV too low on silicon, on average, and 0.5 eV too high on germanium. Barriers for holes were 0.7 eV too high on average, and Al₂O₃'s and HfO₂'s on silicon 0.9 to 2.3 eV too high. Nine of the alloy channels weren't compared, SiGe among them. The channel's gap, which the barrier for electrons subtracts, is unchecked, as are the density, the permittivity and the bonds.", "properties": {}}, "caveats": ["By our own rule, a cell is partly crystallised if its cations' strongest Bragg peak is over half a perfect crystal's. Glassy ones have 0.15 to 0.4 of it, and some lie between.", "The hybrid's gaps of these glasses can miss those of real films by about 2 eV either way. Silica's is 9.9 eV against a measured 8.9 (Afanas'ev and Stesmans, 2000)."], "quench_ps": 13.8, "partly_crystallised": false, "density_g_cm3": 2.847, "optical_permittivity_zz": 4.047, "gap_ev": {"r2scan": 2.921, "hse06": 3.73, "dielectric_dependent_pbe0": 4.444, "dielectric_dependent_pbe0_with_vibrations": 4.217}, "cations": {"Al": {"anions_around": 4.025, "median_bond_angstrom": 1.894}, "Si": {"anions_around": 3.926, "median_bond_angstrom": 1.733}}, "largest_force_left_ev_angstrom": 0.055, "structure_from_learned_potential": {"lattice_angstrom": [[11.942, 0.0, 0.0], [0.0, 11.942, 0.0], [0.0, 0.0, 11.942]], "sites_fractional": [["N", 0.5517, 0.2974, 0.4422], ["Si", 0.7845, 0.5289, 0.9651], ["N", 0.4979, 0.9243, 0.1671], ["N", 0.3543, 0.6723, 0.7084], ["N", 0.9262, 0.9353, 0.3694], ["N", 0.8264, 0.0463, 0.9863], ["N", 0.3506, 0.8971, 0.3652], ["Al", 0.1358, 0.3096, 0.4335], ["N", 0.56, 0.3126, 0.9502], ["N", 0.7807, 0.5567, 0.2479], ["N", 0.1002, 0.6936, 0.0307], ["Si", 0.8869, 0.3127, 0.0107], ["N", 0.4311, 0.1139, 0.9898], ["Si", 0.87, 0.1335, 0.8787], ["N", 0.1364, 0.2646, 0.5764], ["N", 0.2543, 0.5081, 0.1692], ["Si", 0.6771, 0.0478, 0.7467], ["N", 0.9986, 0.0641, 0.8571], ["Al", 0.0641, 0.5536, 0.7182], ["N", 0.9619, 0.2247, 0.079], ["N", 0.7424, 0.9194, 0.1694], ["Al", 0.9495, 0.9541, 0.9629], ["Al", 0.7694, 0.5892, 0.6734], ["N", 0.5924, 0.8602, 0.5587], ["N", 0.3997, 0.6871, 0.4532], ["Al", 0.4881, 0.0725, 0.1302], ["Si", 0.9043, 0.4157, 0.5348], ["Al", 0.1258, 0.1155, 0.5799], ["Al", 0.978, 0.7891, 0.336], ["Al", 0.8706, 0.6996, 0.5227], ["N", 0.1629, 0.048, 0.7119], ["Si", 0.6152, 0.8421, 0.1918], ["Al", 0.4778, 0.5773, 0.6906], ["Al", 0.788, 0.9875, 0.3105], ["N", 0.01, 0.8765, 0.6867], ["N", 0.9161, 0.749, 0.1945], ["N", 0.4325, 0.4825, 0.3216], ["N", 0.0006, 0.6884, 0.446], ["Al", 0.4031, 0.5624, 0.1815], ["N", 0.8812, 0.6121, 0.031], ["N", 0.7601, 0.7405, 0.4243], ["Al", 0.4663, 0.4298, 0.9493], ["Si", 0.5661, 0.658, 0.0295], ["Al", 0.2038, 0.939, 0.3166], ["Al", 0.9225, 0.2196, 0.2238], ["Si", 0.5665, 0.1743, 0.9577], ["Si", 0.7524, 0.0546, 0.1056], ["N", 0.5124, 0.4742, 0.8059], ["N", 0.8656, 0.3528, 0.273], ["N", 0.604, 0.1432, 0.8243], ["N", 0.8199, 0.0896, 0.748], ["Al", 0.2884, 0.7071, 0.5632], ["Al", 0.1861, 0.0128, 0.0816], ["N", 0.9695, 0.4133, 0.6727], ["Al", 0.9544, 0.016, 0.7088], ["Al", 0.2476, 0.3884, 0.0722], ["Al", 0.5364, 0.8597, 0.8636], ["N", 0.6208, 0.6406, 0.7067], ["Al", 0.0528, 0.8012, 0.1392], ["N", 0.2908, 0.901, 0.0318], ["N", 0.561, 0.7907, 0.322], ["Si", 0.3263, 0.809, 0.7525], ["Si", 0.5607, 0.4072, 0.349], ["Al", 0.8242, 0.366, 0.7559], ["N", 0.15, 0.0071, 0.4629], ["N", 0.8599, 0.2757, 0.8763], ["N", 0.2653, 0.8564, 0.6152], ["Si", 0.7635, 0.4207, 0.2026], ["N", 0.6531, 0.9741, 0.3905], ["N", 0.9977, 0.6458, 0.8143], ["N", 0.8179, 0.7374, 0.6643], ["N", 0.6724, 0.0853, 0.6028], ["Si", 0.1289, 0.1209, 0.8349], ["Si", 0.4578, 0.5535, 0.4549], ["Al", 0.2767, 0.5207, 0.6543], ["Al", 0.3287, 0.9553, 0.5091], ["N", 0.6027, 0.5194, 0.4351], ["N", 0.4939, 0.1374, 0.2704], ["Si", 0.6489, 0.8257, 0.4312], ["Al", 0.4028, 0.8208, 0.0922], ["N", 0.9601, 0.084, 0.5638], ["Si", 0.993, 0.4091, 0.2943], ["N", 0.3209, 0.3405, 0.9286], ["Si", 0.0918, 0.5801, 0.4611], ["Al", 0.1147, 0.5449, 0.0886], ["Si", 0.1485, 0.9007, 0.7046], ["Al", 0.2836, 0.4402, 0.3194], ["N", 0.6377, 0.3608, 0.237], ["N", 0.0671, 0.2777, 0.295], ["N", 0.7901, 0.1252, 0.2341], ["N", 0.7812, 0.5042, 0.8157], ["Si", 0.0945, 0.3341, 0.6902], ["Al", 0.6675, 0.3317, 0.5402], ["Al", 0.6376, 0.205, 0.2313], ["Si", 0.5898, 0.0047, 0.5233], ["N", 0.2814, 0.2526, 0.1236], ["N", 0.0216, 0.4431, 0.4418], ["N", 0.4519, 0.0551, 0.4872], ["Si", 0.8975, 0.6052, 0.1807], ["Al", 0.8154, 0.1561, 0.5921], ["Si", 0.187, 0.3751, 0.8749], ["N", 0.198, 0.8283, 0.8169], ["Al", 0.1744, 0.822, 0.9652], ["N", 0.1309, 0.8021, 0.2728], ["Al", 0.2197, 0.6707, 0.269], ["N", 0.0701, 0.92, 0.0458], ["N", 0.8237, 0.2969, 0.5223], ["Al", 0.5896, 0.3052, 0.7985], ["Si", 0.0062, 0.9958, 0.4632], ["N", 0.685, 0.3445, 0.6894], ["N", 0.1805, 0.4467, 0.7478], ["N", 0.1186, 0.2611, 0.8119], ["N", 0.4887, 0.7647, 0.9729], ["N", 0.6639, 0.6005, 0.9463], ["Si", 0.4194, 0.7708, 0.3398], ["N", 0.6566, 0.7314, 0.1155], ["Al", 0.7318, 0.5911, 0.3927], ["N", 0.0145, 0.5245, 0.2067], ["N", 0.2244, 0.1023, 0.9418], ["Si", 0.9757, 0.6844, 0.9474], ["Al", 0.6716, 0.7974, 0.6774], ["N", 0.4797, 0.5441, 0.0566], ["N", 0.1264, 0.4358, 0.9853], ["N", 0.3652, 0.714, 0.2152], ["Al", 0.926, 0.7746, 0.7648], ["Si", 0.634, 0.5481, 0.8203], ["Si", 0.3169, 0.2064, 0.9958], ["N", 0.6577, 0.9085, 0.786], ["N", 0.825, 0.5392, 0.5351], ["N", 0.8973, 0.8095, 0.9324], ["N", 0.282, 0.2864, 0.3701], ["N", 0.4063, 0.4979, 0.576], ["N", 0.409, 0.9128, 0.803], ["N", 0.6298, 0.1273, 0.0819], ["Al", 0.3445, 0.9935, 0.9167], ["N", 0.7934, 0.4127, 0.0538], ["Al", 0.8008, 0.784, 0.0823], ["Al", 0.4348, 0.2048, 0.404], ["Al", 0.2066, 0.2057, 0.2475], ["N", 0.1973, 0.0563, 0.2242], ["Al", 0.4867, 0.9891, 0.3293], ["N", 0.2028, 0.5637, 0.3755], ["N", 0.1559, 0.6006, 0.5921]]}, "structure_after_r2scan": {"lattice_angstrom": [[11.839, 0.107, 0.101], [0.107, 11.851, 0.009], [0.101, 0.009, 12.067]], "sites_fractional": [["N", 0.5537, 0.2939, 0.4413], ["Si", 0.7856, 0.5305, 0.964], ["N", 0.4964, 0.9249, 0.1712], ["N", 0.3523, 0.6697, 0.7085], ["N", 0.9254, 0.9382, 0.3706], ["N", 0.823, 0.0467, 0.9856], ["N", 0.3499, 0.8962, 0.3667], ["Al", 0.1352, 0.3102, 0.4326], ["N", 0.563, 0.3112, 0.9506], ["N", 0.7783, 0.5586, 0.2488], ["N", 0.1004, 0.6941, 0.0298], ["Si", 0.8865, 0.3106, 0.0105], ["N", 0.4312, 0.1099, 0.9902], ["Si", 0.8659, 0.1329, 0.8778], ["N", 0.1396, 0.2651, 0.5751], ["N", 0.2571, 0.5079, 0.1686], ["Si", 0.6756, 0.0454, 0.7456], ["N", 0.9972, 0.0639, 0.8561], ["Al", 0.0623, 0.5531, 0.7162], ["N", 0.9627, 0.2227, 0.0786], ["N", 0.7423, 0.9192, 0.1704], ["Al", 0.9487, 0.9545, 0.9619], ["Al", 0.773, 0.5903, 0.6747], ["N", 0.5895, 0.8591, 0.5578], ["N", 0.4019, 0.6855, 0.4548], ["Al", 0.4844, 0.0737, 0.1324], ["Si", 0.9054, 0.4152, 0.5342], ["Al", 0.1233, 0.1159, 0.5801], ["Al", 0.9774, 0.7901, 0.335], ["Al", 0.8717, 0.7009, 0.5229], ["N", 0.1613, 0.0487, 0.7106], ["Si", 0.6155, 0.8417, 0.1932], ["Al", 0.4796, 0.575, 0.691], ["Al", 0.7862, 0.9888, 0.3103], ["N", 0.0082, 0.8769, 0.6872], ["N", 0.9152, 0.7505, 0.195], ["N", 0.4364, 0.4836, 0.3232], ["N", 0.0026, 0.691, 0.4456], ["Al", 0.4066, 0.5617, 0.1825], ["N", 0.8802, 0.6143, 0.0321], ["N", 0.7612, 0.7401, 0.4257], ["Al", 0.4694, 0.4304, 0.9504], ["Si", 0.5671, 0.6596, 0.03], ["Al", 0.2037, 0.9376, 0.3149], ["Al", 0.9232, 0.22, 0.2225], ["Si", 0.5663, 0.1718, 0.9582], ["Si", 0.7515, 0.0546, 0.1063], ["N", 0.5152, 0.4739, 0.8075], ["N", 0.8656, 0.3545, 0.2714], ["N", 0.6016, 0.1407, 0.8249], ["N", 0.8175, 0.0905, 0.7486], ["Al", 0.2887, 0.7072, 0.564], ["Al", 0.1835, 0.0141, 0.0816], ["N", 0.97, 0.4132, 0.6714], ["Al", 0.9535, 0.0185, 0.7085], ["Al", 0.251, 0.3898, 0.0697], ["Al", 0.5379, 0.8572, 0.8637], ["N", 0.6209, 0.6409, 0.7068], ["Al", 0.0518, 0.8022, 0.1388], ["N", 0.2896, 0.9006, 0.0318], ["N", 0.5638, 0.7859, 0.3222], ["Si", 0.3258, 0.8084, 0.7522], ["Si", 0.5627, 0.4031, 0.3486], ["Al", 0.8252, 0.3648, 0.7558], ["N", 0.1497, 0.006, 0.4626], ["N", 0.8605, 0.2763, 0.8771], ["N", 0.2652, 0.8566, 0.6165], ["Si", 0.7629, 0.4227, 0.2017], ["N", 0.6493, 0.974, 0.3905], ["N", 0.997, 0.6453, 0.8148], ["N", 0.8195, 0.7378, 0.6638], ["N", 0.6715, 0.0799, 0.6036], ["Si", 0.128, 0.1206, 0.8341], ["Si", 0.4594, 0.5502, 0.4574], ["Al", 0.278, 0.5224, 0.6567], ["Al", 0.3225, 0.9572, 0.5076], ["N", 0.608, 0.5094, 0.4408], ["N", 0.4916, 0.1388, 0.2709], ["Si", 0.6474, 0.8253, 0.4307], ["Al", 0.4025, 0.8225, 0.0956], ["N", 0.9583, 0.0864, 0.5649], ["Si", 0.993, 0.4091, 0.2945], ["N", 0.322, 0.3394, 0.9272], ["Si", 0.0939, 0.5806, 0.4612], ["Al", 0.115, 0.5459, 0.0898], ["Si", 0.1466, 0.9007, 0.7056], ["Al", 0.2861, 0.4396, 0.3177], ["N", 0.6372, 0.3606, 0.2338], ["N", 0.0676, 0.2761, 0.2951], ["N", 0.7889, 0.1263, 0.2317], ["N", 0.7827, 0.5042, 0.8146], ["Si", 0.0979, 0.3343, 0.6895], ["Al", 0.6656, 0.345, 0.5377], ["Al", 0.6351, 0.2042, 0.2299], ["Si", 0.5861, 0.0047, 0.524], ["N", 0.2811, 0.2521, 0.1211], ["N", 0.0232, 0.443, 0.4409], ["N", 0.4471, 0.0561, 0.4876], ["Si", 0.8961, 0.6064, 0.1817], ["Al", 0.8082, 0.1616, 0.5947], ["Si", 0.1872, 0.3755, 0.8747], ["N", 0.1964, 0.8297, 0.818], ["Al", 0.1749, 0.8224, 0.9654], ["N", 0.1303, 0.8025, 0.2701], ["Al", 0.2197, 0.6692, 0.2672], ["N", 0.0678, 0.9222, 0.0462], ["N", 0.8237, 0.2995, 0.5189], ["Al", 0.5911, 0.3044, 0.7996], ["Si", 0.0046, 0.9982, 0.4637], ["N", 0.688, 0.3368, 0.688], ["N", 0.1814, 0.447, 0.7482], ["N", 0.1199, 0.2621, 0.811], ["N", 0.4883, 0.7669, 0.975], ["N", 0.6652, 0.6052, 0.9432], ["Si", 0.4207, 0.7688, 0.341], ["N", 0.6568, 0.7313, 0.1149], ["Al", 0.7344, 0.5895, 0.3959], ["N", 0.0148, 0.5253, 0.2078], ["N", 0.2231, 0.1019, 0.9403], ["Si", 0.9771, 0.6843, 0.9472], ["Al", 0.6704, 0.7971, 0.6743], ["N", 0.4831, 0.5439, 0.057], ["N", 0.1283, 0.4386, 0.9856], ["N", 0.3672, 0.7137, 0.2174], ["Al", 0.9232, 0.776, 0.7664], ["Si", 0.6351, 0.55, 0.8206], ["Si", 0.3162, 0.2048, 0.994], ["N", 0.6591, 0.9053, 0.7847], ["N", 0.8266, 0.5412, 0.5356], ["N", 0.8966, 0.8104, 0.9325], ["N", 0.2831, 0.2863, 0.3685], ["N", 0.4089, 0.4952, 0.5784], ["N", 0.4099, 0.9102, 0.8022], ["N", 0.6269, 0.1268, 0.0832], ["Al", 0.3449, 0.9913, 0.9168], ["N", 0.7941, 0.4149, 0.0538], ["Al", 0.8017, 0.783, 0.0808], ["Al", 0.4339, 0.2055, 0.4054], ["Al", 0.2091, 0.2057, 0.2467], ["N", 0.1989, 0.0555, 0.2229], ["Al", 0.4846, 0.9908, 0.3308], ["N", 0.2048, 0.563, 0.3745], ["N", 0.1558, 0.6003, 0.5912]]}, "run_times": ["r²SCAN and HSE06 on the channel's crystal in our DFT code (8 atoms): 26 s on 16 vCPUs (Intel Xeon).", "melt, quench and vibrations of the glass with PET-MAD, 6 runs (143 atoms): 4,135 to 4,321 s each on 4 vCPUs (AMD EPYC).", "r²SCAN relaxation of the glass in our DFT code, 6 runs (143 atoms): 68 to 460 s each on 16 vCPUs (AMD EPYC).", "levels of the glass in our DFT code, once with HSE06 and twice with dielectric-dependent PBE0, 6 runs (143 atoms): 167 to 442 s each on 16 vCPUs (AMD EPYC, Intel Xeon).", "melt and quench of the insulator on the channel with PET-MAD, 10 runs (263 atoms): 543 to 1,493 s each on 16 vCPUs (AMD EPYC, Intel Xeon).", "r²SCAN relaxation of the stack in our DFT code, 10 runs (263 atoms): 95 to 494 s each on 16 vCPUs (AMD EPYC, Intel Xeon)."]}